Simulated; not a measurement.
{"formula": "GdCI", "space_group": "C2/m", "property": "band gap", "method": {"name": "HSE06, without phonons or spin–orbit coupling", "program": "dft", "known_error": "In our tests HSE06 left no gap in two magnets that are measured to have one of about 1 eV or more."}, "notes": ["The calculation keeps the crystal's symmetry, so it could miss a gap that needs orbitals or charges to order, or atoms to pair.", "The remaining notes are on the crystal's structure and ground state.", "A non-collinear magnetic order, of which none was calculated, may be lower.", "Without a U, r²SCAN+rVV10 can turn an insulating oxide or halide with moments into a metal."], "caution": "The crystal's structure or ground state is in some doubt; see the notes after the results.", "structure": {"cell": {"a": 7.299, "b": 3.943, "c": 10.513, "beta": 93.78}, "sites": [["Gd", "4i", 0.1437, 0, 0.1332], ["C", "4i", 0.4234, 0, 0.03], ["I", "4i", 0.1742, 0, 0.6662]], "relaxed_in": "r²SCAN+rVV10", "starting_structure": "a calculated one, made by putting other elements into a structure from the Materials Project or the Crystallography Open Database and relaxing it with the learned potential PET-OMat"}, "values": {"band_gap_eV": 0.0}, "ground_state": {"method": "r²SCAN+rVV10", "program": "dft", "energy_above_hull_meV_per_atom": 0, "band_gap_eV": 0.0, "band_gap_with_spin_orbit_eV": 0.0, "magnetic_order": "antiferromagnetic"}, "notes_on_the_results": {"notes": ["The remaining notes are on the crystal's structure and ground state.", "r²SCAN+rVV10 can choose the wrong magnetic order in a metal."]}, "run_times": {"this_property": ["HSE06 single point with band energies (12 atoms, 64 k-points, bands at 12 k-points, spin-polarised): 2.0 min on 16 vCPUs (Intel Xeon).", "HSE06 single point with band energies (12 atoms, 64 k-points, bands at 12 k-points, spin-polarised): 81 s on 32 vCPUs (Intel Xeon).", "PBEsol+U single point, 2 runs (12 atoms, 10 k-points, spin-polarised): 15 s each on 4 vCPUs (Intel Xeon).", "PBEsol+U search for the lowest filling of the orbitals (12 atoms, 10 k-points, spin-polarised, light settings): 57 s on 4 vCPUs (Intel Xeon).", "Together these used 82 vCPU-minutes."]}}